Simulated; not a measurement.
{"formula": "Ag13Sb2", "space_group": "P-1", "property": "orbital make-up of the electronic states", "method": {"name": "r²SCAN, with Löwdin's projections of the states", "program": "our DFT code", "known_error": "In our tests on 61 crystals, our DFT code and VASP agreed within 0.05 eV on a centre and 1 point on a share nine times in ten, but another choice of orbitals often changes a share by 10 to 60% of itself, and typically moves a centre by 0.1 eV, or by 0.3 for an early metal's d and 0.7 for a metal's p."}, "notes": ["Our DFT code projects the states on free atoms' orbitals, made orthogonal by Löwdin's method, and our own script averages over energy, so counts and shares are approximate.", "A shell's centre is the mean energy of the middle 80% of its filled states, over all its element's atoms, and its marks are the means around their 10% and 90% points. Its count includes its share of the bonds, so a formally empty shell has one too.", "Energies are from the Fermi level, and states are counted down to −12 eV, or −17 for Sb 5s and Sb 5p. A shell may have gaps between its marks, so its centre is a mean and needn't be a level. Weight in a distant band can pull a mark far out, and the centre too.", "Densities of states are of both spins, and are converged to about 5%, except beside narrow peaks and in dips. Those at the Fermi level are averaged over about 0.1 eV, so beside a steep edge they take in its tail.", "These states are calculated without spin–orbit coupling, which would split Sb 5p."], "caution": "Some of these results are doubtful; see the notes after them.", "structure": {"cell": {"a": 5.054, "b": 7.297, "c": 7.937, "alpha": 71.88, "beta": 83.63, "gamma": 90.99}, "sites": [["Ag", "1a", 0, 0, 0], ["Ag", "2i", 0.0708, 0.1366, 0.6003], ["Ag", "2i", 0.1975, 0.3923, 0.7905], ["Ag", "2i", 0.2706, 0.5381, 0.4028], ["Ag", "2i", 0.3417, 0.6723, 0.006], ["Ag", "2i", 0.4035, 0.7993, 0.595], ["Ag", "2i", 0.4641, 0.9279, 0.2026], ["Sb", "2i", 0.1289, 0.2659, 0.201]], "relaxed_in": "r²SCAN", "starting_structure": "a calculated one from the Alexandria database"}, "values": {"filled_shells": {"Ag 4d": {"electrons_per_atom": 9.9, "centre_eV": -4.9, "lower_mark_eV": -6.2, "upper_mark_eV": -3.6}, "Sb 5s": {"electrons_per_atom": 1.8, "centre_eV": -9.58, "lower_mark_eV": -11.0, "upper_mark_eV": -2.6}, "Sb 5p": {"electrons_per_atom": 3.9, "centre_eV": -3.63, "lower_mark_eV": -6.6, "upper_mark_eV": -0.7}}, "states_at_the_fermi_level_per_eV_per_atom": 0.27, "mean_states_per_eV_per_atom_in_ranges_from_the_fermi_level": {"−1.5 to 0 eV": 0.27, "−0.3 to 0 eV": 0.26, "0 to 0.3 eV": 0.27, "0 to 1.5 eV": 0.26}, "shares_at_the_fermi_level_percent": {"Sb 5p": 22, "Ag 4d": 12, "Sb 5s": 4, "the rest": 61}, "states_at_the_fermi_level_per_eV_per_atom_of_its_element": {"Ag 4d": 0.039, "Sb 5s": 0.088, "Sb 5p": 0.46}}, "ground_state": {"method": "r²SCAN", "program": "our DFT code", "energy_above_hull_meV_per_atom": 34, "magnetic_order": "none"}, "notes_on_the_results": {"notes": ["Within 1.5 eV of the Fermi level the density of states, per eV and atom and averaged over about 0.1 eV, is highest (0.31) at +1.15 eV. Within 1.5 eV of the Fermi level it is lowest (0.22) at +1.40 eV.", "The rest of the states lies in shells that aren't named, such as most elements' outer s, or in no orbital, as between the atoms. At the Fermi level it is so large that the named shells are a poor description. Most metals' empty p shells aren't projected on, so their neighbours' counts and shares take in part of that weight."]}, "run_times": {"this_property": ["Our DFT code, r²SCAN single point with density of states (15 atoms, 175 k-points, 1,170-point k-mesh for the density of states): 3.6 min on 16 vCPUs (Intel Xeon)."]}}